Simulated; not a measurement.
{"formula": "NiO", "space_group": "Fm-3m", "property": "the electronic and static permittivities, Born charges and optical vibrations at Γ", "method": {"name": "the dielectric response, starting from the crystal as relaxed in r²SCAN+D3", "program": "our DFT code", "run_in": "PBEsol+U", "as_run": ["Perturbation theory here doesn't take r²SCAN+D3 with spin, so the crystal was relaxed again in PBEsol+U, with a U of 6.2 eV on Ni. Its cell is then 1.9% larger, and its gap on the k-mesh is 3.10 eV."], "in_general": "Perturbation theory gives the electronic permittivity and Born charges, without dispersion corrections. Where it can't take the ground state's functional, the crystal is relaxed in another. Harmonic vibrations give the ions' part. Against measurements, r²SCAN's electronic permittivity was typically 5% off (HSE06's 2%), at worst 31% high or 66% low, and the top frequency 3%. Across 120 crystals, r²SCAN's static permittivity was typically 4% off below 20, and 21% above. Our DFT code gives the electrons' response and force constants. A repeat uses VASP. Our own scripts take slopes where VASP gives only forces or Berry phases, impose symmetry and sum rules, find the modes, and apply Gonze and Lee's formulas.", "caveats": ["In our tests on other crystals, without a U, PBEsol's electronic permittivity was typically 10% above measurement, and more at narrow gaps."]}, "notes": ["Our DFT code calculated the response to a field and the vibrations at Γ by perturbation theory in PBEsol+U, for the relaxed crystal, in its magnetic order and averaged over that order's domains."], "caution": "Some of these results are doubtful; see the notes after them.", "values": {"electronic_permittivity": 5.8, "static_permittivity": 12.7, "refractive_index": 2.407, "birefringence": 0, "lowest_optical_vibration_at_Γ_in_cm⁻¹": 384, "highest_vibration_at_Γ_without_the_longitudinal_shift_in_cm⁻¹": 384, "highest_vibration_at_Γ_with_the_longitudinal_shift_in_cm⁻¹": 569}, "structure": {"cell": {"a": 4.154}, "sites": [["Ni", "4a", 0, 0, 0], ["O", "4b", 0.5, 0.5, 0.5]], "relaxed_in": "r²SCAN+D3", "starting_structure": "a measured one from the Crystallography Open Database"}, "notes_on_the_results": {"notes": ["Perturbation theory here doesn't take r²SCAN+D3 with spin, so the crystal was relaxed again in PBEsol+U, with a U of 6.2 eV on Ni. Its cell is then 1.9% larger, and its gap on the k-mesh is 3.10 eV. In our tests on other crystals, without a U, PBEsol's electronic permittivity was typically 10% above measurement, and more at narrow gaps.", "Electronic permittivity ε∞, with the ions held: 5.80. Well below the gap and above the vibrations, the mean gives a refractive index of 2.407.", "Born charges in e, as means over directions: Ni +2.19, O −2.19.", "Static permittivity, with the ions free and the cell held: 12.7. The ions' part comes from the vibration at 384 cm⁻¹, whose kinetic energy is 79% O and 21% Ni.", "Optical vibrations at Γ, without the longitudinal shift, in cm⁻¹: 384* (×3). Those marked * are infrared-active. With the field that a long polar wave brings, the highest frequency in any direction is 569 cm⁻¹."], "on_the_method": {"caveats": ["D3's coefficients change steeply with this crystal's size, which may have given it a false cell, energy, modulus or magnetic order."]}}, "run_times": {"this_calculation": ["Our DFT code, PBEsol+U single point, 2 runs (4 atoms, spin-polarised): 5 s (256 k-points) and 7 s (1,323 k-points) on 4 vCPUs (Intel Xeon).", "Our DFT code, PBEsol+U relaxation (4 atoms, 256 k-points, spin-polarised, 5 steps): 18 s on 4 vCPUs (Intel Xeon).", "Our DFT code, PBEsol+U single point with band energies, 2 runs (4 atoms, 1,323 k-points, spin-polarised): 8 s (bands at 155 k-points) and 14 s (bands at 24 k-points) on 4 vCPUs (Intel Xeon).", "Our DFT code, PBEsol+U DFPT Γ-point phonons, permittivity and Born charges with their ground state (4 atoms, 256 k-points, 256-point k-mesh for the field's response in a reduced basis, spin-polarised): 82 s on 4 vCPUs (Intel Xeon).", "Together these used 8.9 vCPU-minutes."]}}